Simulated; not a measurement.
{"formula": "Ti5Mn", "space_group": "P4/mmm", "property": "relaxed structure and formation energy", "method": {"name": "r²SCAN", "program": "dft", "known_error": "On alloys and other crystals with few anions or none in our tests, it missed measured formation enthalpies by 0.05 eV per atom and volumes by 1.5% on average. Its competing phases and elements may have used any of our builds. Put on one zero, their energies agreed within 0.13 meV per atom in nine of ten, but about one magnetic run in fifty ended in another state."}, "notes": ["A learned potential took the relaxation's first steps, and DFT finished it. No distortion of lower symmetry was looked for, except any that an order of spins or orbitals brings, so the crystal may be unstable against one.", "The hull is built from a list of measured and predicted phases of these elements, in the same method. Most of those were relaxed by a learned potential and then loosely by DFT, which in a few left the potential's cell as it was.", "In our tests the cohesive energies of 22 transition metals missed by 0.4 eV per atom on average, and a compound carries its elements' errors in proportion.", "The states at the Fermi level are averaged over about 0.1 eV.", "A label such as Ti1 counts that element's sites, in the structure's order.", "The formation energy is relative to ω-Ti (lower in r²SCAN than its usual form) and antiferromagnetic δ-Mn (lower in r²SCAN than its usual form).", "Our list of phases has no other structure of this formula, so none was compared.", "r²SCAN can give a metal moments that are too large, or that the real one lacks, and can choose the wrong order."], "structure": {"cell": {"a": 3.001, "c": 10.712}, "sites": [["Ti", "1a", 0, 0, 0], ["Ti", "2g", 0, 0, 0.3678], ["Ti", "2h", 0.5, 0.5, 0.1805], ["Mn", "1d", 0.5, 0.5, 0.5]], "relaxed_in": "r²SCAN", "before_relaxation": {"source": "a calculated one from the Alexandria database", "space_group": "P4/mmm", "cell": {"a": 2.986, "c": 10.709}, "sites": [["Ti", "1a", 0, 0, 0], ["Ti", "2g", 0, 0, 0.366], ["Ti", "2h", 0.5, 0.5, 0.1828], ["Mn", "1d", 0.5, 0.5, 0.5]]}}, "values": {"formation_energy_eV_per_atom": 0.02, "energy_above_hull_meV_per_atom": 62, "cohesive_energy_eV_per_atom": 4.42, "band_gap_eV": 0.0, "states_at_fermi_level_per_eV_per_atom": 1.0, "unenhanced_sommerfeld_coefficient_mJ_per_K2_per_mol_of_atoms": 2.35, "density_g_per_cm3": 5.07, "volume_Å3_per_atom": 16.08, "magnetic_order": "antiferromagnetic", "kind_of_order_is_decided_in_this_method": true, "net_moment_μB_per_formula_unit": 0.0, "dimensions_of_bonding": 3, "is_polar": false, "nearest_neighbours_Å": {"Ti–Mn": 2.55, "Ti–Ti": 2.83}, "neighbours": {"Ti1": "12 Ti (8 at 2.87 and 4 at 3.00 Å) [cuboctahedron]", "Ti2": "4 Mn at 2.55 Å and 9 Ti (1 at 2.83, 4 at 2.92 and 4 at 3.00 Å)", "Ti3": "12 Ti (4 at 2.87, 4 at 2.92 and 4 at 3.00 Å)", "Mn": "8 Ti at 2.55 Å and 4 Mn at 3.00 Å"}, "lowest_mixture_of_other_formulas": [{"formula": "Ti", "share_of_atoms": 0.667}, {"formula": "TiMn", "space_group": "Pm-3m", "share_of_atoms": 0.333, "formation_energy_eV_per_atom": -0.124, "structure_is_by_analogy": true}], "energy_above_that_mixture_meV_per_atom": 62}, "notes_on_the_results": {"notes": ["The relaxed crystal is itself among the listed phases, one from Alexandria."]}, "run_times": {"relaxation_and_ground_state": ["The learned potential PET-OMat, first guess at the structure, which DFT may not use (6 atoms): 12 s on 4 vCPUs (AMD EPYC).", "r²SCAN single point, 28 runs: from 10 s (6 atoms, 486 k-points, light settings) to 79 s (6 atoms, 864 k-points, spin-polarised) on 4 vCPUs (AMD EPYC), summing to 16 min.", "r²SCAN single point, 4 runs (12 atoms, spin-polarised): from 13 s to 27 s (both of those: 256 k-points, light settings) on 16 vCPUs (AMD EPYC), summing to 83 s.", "r²SCAN relaxation, 4 runs (spin-polarised): from 17 s (6 atoms, 392 k-points, 6 steps) to 26 s (6 atoms, 392 k-points, 12 steps) on 16 vCPUs (AMD EPYC), summing to 90 s.", "r²SCAN single point, 2 runs (6 atoms, spin-polarised, light settings): 34 s (400 k-points) and 42 s (392 k-points) on 4 vCPUs (AMD EPYC).", "r²SCAN single point with band energies (12 atoms, 576 k-points, bands at 106 k-points, spin-polarised): 27 s on 16 vCPUs (AMD EPYC).", "Together these used 2.0 vCPU-hours."]}}